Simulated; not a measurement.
{"formula": "YbCuSb2", "space_group": "P4/nmm", "property": "orbital make-up of the electronic states", "method": {"name": "r²SCAN, with Löwdin's projections of the states", "program": "our DFT code", "known_error": "In our tests on 61 crystals, our DFT code and VASP agreed within 0.05 eV on a centre and 1 point on a share nine times in ten, but another choice of orbitals often changes a share by 10 to 60% of itself, and typically moves a centre by 0.1 eV, or by 0.3 for an early metal's d and 0.7 for a metal's p."}, "notes": ["Our DFT code projects the states on free atoms' orbitals, made orthogonal by Löwdin's method, and our own script averages over energy, so counts and shares are approximate.", "A shell's centre is the mean energy of the middle 80% of its filled states, over all its element's atoms, and its marks are the means around their 10% and 90% points. Its count includes its share of the bonds, so a formally empty shell has one too.", "Energies are from the Fermi level, and states are counted down to −12 eV, or −17 for Yb 5d, Sb 5s and Sb 5p. A shell may have gaps between its marks, so its centre is a mean and needn't be a level. Weight in a distant band can pull a mark far out, and the centre too.", "Densities of states are of both spins, and are converged to about 5%, except beside narrow peaks and in dips. Those at the Fermi level are averaged over about 0.1 eV, so beside a steep edge they take in its tail.", "The rest of the states lies in shells that aren't named, such as most elements' outer s, or in no orbital, as between the atoms. Most metals' empty p shells aren't projected on, so their neighbours' counts and shares take in part of that weight.", "The d shell of Yb is wide enough to take in part of the neighbours' states, so its weight in the filled states and at the Fermi level can be too high.", "These states are calculated without spin–orbit coupling, which would split Sb 5p and Yb 4f.", "The remaining notes are on the crystal's structure and ground state.", "r²SCAN binds trivalent Yb too weakly, by about 0.6 eV for each Yb atom beyond its usual error, and divalent YbCl₂ by 0.4, in our tests against measurement. It also puts Yb's filled 4f levels too high, which narrows the gap of a compound of divalent Yb or closes it."], "caution": "The crystal's structure or ground state is in some doubt; see the notes after the results.", "structure": {"origin_choice": 2, "cell": {"a": 4.324, "c": 9.747}, "sites": [["Yb", "2c", 0.25, 0.25, 0.2443], ["Cu", "2a", 0.75, 0.25, 0], ["Sb", "2b", 0.75, 0.25, 0.5], ["Sb", "2c", 0.25, 0.25, 0.8475]], "relaxed_in": "r²SCAN", "starting_structure": "a calculated one from the Materials Project"}, "values": {"filled_shells": {"Yb 5d": {"electrons_per_atom": 2.1, "centre_eV": null, "lower_mark_eV": null, "upper_mark_eV": -0.6}, "Yb 4f": {"electrons_per_atom": 13.7, "centre_eV": -0.4, "lower_mark_eV": -0.5, "upper_mark_eV": -0.3}, "Cu 3d": {"electrons_per_atom": 9.8, "centre_eV": -3.29, "lower_mark_eV": -4.2, "upper_mark_eV": -2.2}, "Sb 5s": {"electrons_per_atom": 1.5, "centre_eV": -9.43, "lower_mark_eV": -11.2, "upper_mark_eV": -4.3}, "Sb 5p": {"electrons_per_atom": 3.5, "centre_eV": -2.99, "lower_mark_eV": -5.9, "upper_mark_eV": -0.7}}, "states_at_the_fermi_level_per_eV_per_atom": 0.6, "mean_states_per_eV_per_atom_in_ranges_from_the_fermi_level": {"−1.5 to 0 eV": 2.75, "−0.3 to 0 eV": 1.44, "0 to 0.3 eV": 0.46, "0 to 1.5 eV": 0.28}, "shares_at_the_fermi_level_percent": {"Yb 4f": 43, "Sb 5p": 34, "Yb 5d": 11, "Cu 3d": 5, "Sb 5s": 3, "the rest": 3}, "states_at_the_fermi_level_per_eV_per_atom_of_its_element": {"Yb 5d": 0.28, "Yb 4f": 1.04, "Cu 3d": 0.13, "Sb 5s": 0.031, "Sb 5p": 0.41}}, "ground_state": {"method": "r²SCAN", "program": "our DFT code", "energy_above_hull_meV_per_atom": 0, "magnetic_order": "none"}, "notes_on_the_results": {"notes": ["Part of Yb 5d lies far down, among the s bands, which pull its lower mark down to −10.1 eV, and can pull its centre too, which comes out at −4.01 eV, so neither is given as a value.", "Within 1.5 eV of the Fermi level the density of states, per eV and atom and averaged over about 0.1 eV, is highest (14.09) at −0.40 eV. It stays above half of that from −0.53 to −0.28 eV. Within 1.5 eV of the Fermi level it is lowest (0.12) at +1.05 eV.", "The remaining notes are on the crystal's structure and ground state.", "Spin–orbit coupling takes the ground state's density of states at the Fermi level from 0.60 to 1.05 per eV per atom. So large a change may come from a sharp peak, and is then unreliable."]}, "run_times": {"this_property": ["Our DFT code, r²SCAN single point with density of states (8 atoms, 256 k-points, 1,575-point k-mesh for the density of states): 18 s on 16 vCPUs (AMD EPYC)."]}}